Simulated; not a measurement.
{"property": "XPS core-level shifts at a defect", "host": "α-Al₂O₃", "formula": "Al2O3", "space_group": "R-3c", "defect": "Sn on a site of Al", "symbol": "Sn_Al(+1)", "charge": 1, "series": ["Core-level shifts of the host's atoms around a guest on a site of Al in α-Al₂O₃"], "method": "Every value is calculated by DFT, and not measured, in the plane-wave PAW program VASP 6.6.1. The cell has 190 sites, on a lattice from r²SCAN in our DFT code, with one mean-value k-point, a cutoff of 410 eV and the PAW files Al_GW, O and Sn_d. The start is the lowest state of this charge in an earlier search of many sites, shapes and spins, in r²SCAN and HSE06. Its relaxation is in the meta-GGA r²SCAN, as a closed shell. That state's bonds, charges and core levels are used to choose at most three atoms, within 5.5 Å of the defect. On that structure, r²SCAN, the screened hybrid HSE06 and the GGA PBEsol give each one's binding energy as the difference of two total energies (ΔSCF), without and with a whole core hole. Its electron leaves the cell, the valence electrons relax, and the atoms and the other core electrons are held. The hole has no spin, and there is no spin–orbit coupling. Such an energy holds a constant of the PAW file, so only its shift is given, from a reference in the same supercell. Our own code aligns each cell with the perfect one by its far atoms' core levels, and takes out the potential of a charged defect's images, as Kumagai and Oba's point charges (Phys. Rev. B 89, 195205) in the crystal's calculated static permittivity. Bader charges are from critic2, with the smooth valence density summed in the whole density's basins, so they can differ from all-electron ones. The warm-ups start from neutral atoms' density, which in a charged cell draws a harmless warning from VASP's mixer (BRMIX).", "definitions": "A positive shift is to a higher binding energy. It's that between two peaks of one sample, with one Fermi level, in the limit of few defects. A defect that moves the Fermi level also moves all the peaks together, which isn't counted. A charged defect's own potential is counted, with no screening by free carriers or by a nearby defect of the other sign. The initial-state part is from the Kohn–Sham core level in the ground state, and the screening part is the rest, which is negative where the electrons screen the hole better than at the reference. The final state is the one that an SCF with a closed shell reached, and there are no satellites, widths or intensities. Few atoms lie beside a dilute defect, so a shift doesn't show that its peak could be seen. A small v is a vacancy.", "lab_check": "This method missed its lab check, whose mark was a mean miss of 25%. On 36 shifts of a host's atom with one or two known bonds changed, r²SCAN's mean miss was 0.63 eV, or 56% of the measured shifts' mean size (59% in HSE06 and 52% in PBEsol). Of the 34 that were measured at 0.3 eV or more, it gave 33 the right sign and 1 almost no shift, but it gave the smaller shift of Si–H in silicon the wrong sign. All are lines of O, C, Si, Ge or As, so no metal's line was checked, and none was measured at a lone defect in a bulk crystal. They are of the same bond at a surface, at an interface or in a film, where its strain, screening and charge differ. Our shift was too large in 13 of the 14 where our defect was charged (mostly O–H), and too small in 15 of the 22 where it was neutral. On 6 shifts between two forms of a guest, mostly in heavily doped or implanted samples, r²SCAN's mean miss was 2.55 eV (89%), with every sign right. Most of that miss is from two shifts in SiO₂ between forms of opposite charge, which it made about 2.5 times too large.", "known_error": "In our tests in r²SCAN, a cell about twice as large moved 35 shifts at 16 charged defects by a mean 0.02 eV (1.5% of their mean size) and at most 0.08, and 12 shifts at 6 neutral ones by a mean 0.04 eV (6%) and at most 0.15, at a deep defect in silicon. A cutoff of 600 eV with harder PAW files for the light elements moved 20 shifts by a mean 0.01 eV (0.7%). Like atoms' core levels in the perfect cells differ by up to 0.04 eV, and mostly by under 0.01, so a shift of under 0.1 eV means little. Searching 61 defects again, with three times the random moves, found a lower state at 7 of their 183 stable charges (4%).", "notes": ["Sn's own line isn't given, as this defect is the reference for Sn's other forms in this crystal.", "In our tests on a few gas molecules, the frozen core of this PAW file for Al put two Al 2p shifts a mean 0.15 eV (12%) off all-electron ΔSCF's in PySCF."], "lines": [{"line": "O 1s", "atom": "O2", "which": "the O whose bonds the defect changes most, or one of several such, which is on or near a site of its own, 2.0 Å from the nearest part of the defect", "neighbours_in_r²SCAN": "3 Al at 1.85 to 2.02 Å and 1 Sn at 1.97 Å", "Bader_charge_in_r²SCAN_e": -1.53, "against": "the line of O in the perfect crystal", "shift_eV": {"r²SCAN": 0.85, "HSE06": 0.88, "PBEsol": 0.81}, "agreement_between_methods": "The three methods agree on the sign. They span 0.07 eV, or 8% of their mean size.", "parts_in_r²SCAN_eV": {"initial_state": 1.14, "screening": -0.29}, "alignment_and_images_included_in_r²SCAN_eV": 0.44, "reference_sites_in_r²SCAN": [{"neighbours": "4 Al at 1.86 to 1.97 Å", "Bader_charge_e": -1.67}]}, {"line": "Al 2p", "atom": "Al8", "which": "of the Al at and around the defect, the one with the largest initial-state shift, which is on or near a site of its own, 2.8 Å from the nearest part of the defect", "neighbours_in_r²SCAN": "6 O at 1.83 to 2.04 Å", "Bader_charge_in_r²SCAN_e": 2.51, "against": "the line of Al in the perfect crystal", "shift_eV": {"r²SCAN": 0.61, "HSE06": 0.62, "PBEsol": 0.59}, "agreement_between_methods": "The three methods agree on the sign. They span 0.03 eV, or 5% of their mean size.", "parts_in_r²SCAN_eV": {"initial_state": 0.63, "screening": -0.02}, "alignment_and_images_included_in_r²SCAN_eV": 0.43, "reference_sites_in_r²SCAN": [{"neighbours": "6 O at 1.86 to 1.97 Å", "Bader_charge_e": 2.51}]}], "structure_in_r²SCAN": {"shape": "One Sn lies on a 6-fold site of Al, with 6 O at 1.97 to 2.08 Å.", "largest_force_eV_per_Å": 0.02, "triplet_above_the_closed_shell_at_this_structure_and_k_point_eV": 6.52, "nearest_and_most_shifted_atoms": {"columns": "atom, x, y and z (Å from the defect's middle), Bader charge (e), and initial-state shift (eV; Al 2p and O 1s) from its own site in the perfect crystal, or for one of the defect's own atoms from its reference", "rows": ["Sn1 0.000 0.000 0.000 +2.54 –", "O2 -0.985 -1.500 0.821 -1.53 +1.14", "O3 -0.806 1.604 0.820 -1.53 +1.14", "O4 1.792 -0.103 0.820 -1.53 +1.14", "O5 -1.510 -0.040 -1.432 -1.57 +0.91", "O6 0.791 -1.287 -1.432 -1.57 +0.91", "O7 0.721 1.328 -1.432 -1.57 +0.90", "Al8 0.001 0.001 -2.800 +2.51 +0.63", "Al9 -2.460 -1.426 -0.556 +2.51 +0.51", "Al10 -0.004 2.844 -0.556 +2.51 +0.51", "Al11 2.466 -1.418 -0.556 +2.51 +0.51", "O12 -3.097 -0.117 0.774 -1.67 +0.45", "O13 1.651 -2.624 0.774 -1.67 +0.45", "O14 1.448 2.741 0.775 -1.67 +0.45", "Al15 -2.443 1.392 1.666 +2.51 +0.36", "Al16 0.018 -2.812 1.665 +2.51 +0.36"]}, "primitive_cell_Å": ["-4.7596 0.0000 0.0000", "2.3798 -4.1219 0.0000", "-2.3798 1.3740 4.3321"], "supercell_matrix": [[-2, -3, -1], [0, 2, -1], [3, 0, -1]], "nearest_image_Å": 12.7}, "run_times": ["r²SCAN relaxation in VASP, with core levels and a triplet's single point (190 atoms): 502 s on 16 vCPUs (AMD EPYC).", "r²SCAN relaxation of the perfect cell in VASP, with core levels and Bader charges (190 atoms): 284 s on 16 vCPUs (AMD EPYC).", "r²SCAN single point in VASP, and its Bader charges in critic2, 2 runs (190 atoms): 158 to 226 s each on 16 vCPUs (AMD EPYC).", "r²SCAN single points without a core hole and with each, in VASP, from a semilocal warm-up, 3 runs (190 atoms): 305 to 527 s each on 16 vCPUs (AMD EPYC).", "HSE06 single point without a core hole, in VASP, from a semilocal warm-up, 2 runs (190 atoms): 844 to 979 s each on 16 vCPUs (AMD EPYC, Intel Xeon).", "HSE06 single point with a core hole, in VASP, from a semilocal warm-up, 4 runs (190 atoms): 858 to 1,133 s each on 16 vCPUs (AMD EPYC, Intel Xeon).", "PBEsol single points without a core hole and with each, in VASP, from a semilocal warm-up, 3 runs (190 atoms): 177 to 282 s each on 16 vCPUs (AMD EPYC).", "PBEsol single point without a core hole, in VASP, from a semilocal warm-up (190 atoms): 63 s on 16 vCPUs (Intel Xeon)."]}